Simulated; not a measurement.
{"material": "amorphous SiO₂/largely crystalline HfO₂ with an oxide layer of 50% C and 50% Sr", "family": "dipole layers between amorphous silica and largely crystalline hafnia", "design": {"dopant": "C", "codopant": "Sr", "share": 50}, "added_cations_1e14_per_cm2": {"C": 3.63, "Sr": 3.63}, "method": "Learned potentials made this structure. NEP89 quenched the two films, and PET-MAD relaxed them, and then, with every mass set to 25 u, melted the middle of the stack at 5000 K, held it at 3200 K for 4.5 ps, cooled it to 1400 K in 9 ps and then to 100 K, and relaxed it. r²SCAN at 500 eV (PAW, Γ point, dipole correction) then relaxed it for up to 12 steps, towards 0.12 eV/Å. Atoms tagged 0 stayed where the potentials put them, and those tagged 2 moved as one body. The undoped stacks' and crystalline oxides' values were calculated beforehand in the DFT code, with the same PAW files. A threshold shift is the vacuum step of a blank, which is the same stack with a layer of HfO₂, less this stack's. In trials with C alone, no chain of bonds joined the silica to the hafnia in 12 of 16 cells. The shift of such a cell is that of two separate faces with the oxide between them, and not of a bonded gate stack. About half of the carbon was free CO₂.", "check_against_measurements": "This method missed its check: for six elements, differences between mean shifts were 0.32 V off, where 0.25 was allowed and predicting no change gives 0.44. That supports a large change's direction, and not its size. The other quantities are unchecked. No measured shift was compared for C. Measured with Sr alone, in other stacks: the most negative of five caps of unknown dose (Kirsch et al., Applied Physics Letters, 2008), whose shifts were 0.25 to 0.6 V in size (Sivasubramani et al., VLSI Symposium 2007).", "limits": "There is no silicon channel, gate metal or fixed charge, and the layer was put at the interface by hand. The potentials have no explicit long-range electrostatics. PET-MAD's energies favour large dipoles more than r²SCAN's do, so it probably exaggerates differences between layers. The slab's free faces can set its gap. The melt's height is fixed by an assumed volume for each oxide, which the added thickness mostly repeats.", "note": "This is one small glass. Its step scatters from glass to glass by 0.6 to 1.2 V, depending on the layer, so only the mean of many is a prediction. A state's shares are as the DFT code divides it among the atoms, and another division would give other shares.", "zero_of_the_shifts": "The blank only adds HfO₂ to HfO₂, which should shift nothing, yet its vacuum step lies 0.26 ± 0.05 V from that of the stack with no layer, for an unknown cause. So the zero of these shifts is unsure by about that much, and those from the blank were mostly more negative than the measured ones.", "threshold_shift_of_all_cells_V": {"mean": -0.908, "standard_error": 0.102, "cells": 125, "mean_from_the_stack_with_no_layer": -0.639}, "r2SCAN": {"vacuum_step_hafnia_less_silica_eV": -0.121, "slab_gap_eV": 4.025, "highest_filled_state_shares": {"O": 0.94, "Si": 0.0, "Hf": 0.05, "Sr": 0.01, "C": 0.0}, "lowest_empty_state_shares": {"O": 0.64, "Si": 0.34, "Hf": 0.0, "Sr": 0.01, "C": 0.01}, "threshold_shift_V": -1.497, "largest_force_left_eV_per_angstrom": 0.34, "dopants": {"C": {"effective_coordination_number": 2.46, "oxygen_bond_angstrom": 1.222, "share_of_its_oxygens_on_Si": 0.0, "share_of_its_oxygens_on_Hf": 0.4}, "Sr": {"effective_coordination_number": 5.9, "oxygen_bond_angstrom": 2.553, "share_of_its_oxygens_on_Si": 0.24, "share_of_its_oxygens_on_Hf": 0.62}}, "Si_O_Si_bridges": 46, "oxygens_on_one_Si": 4, "O_O_bonds": 0}, "structure_from_the_learned_potentials": {"cell_angstrom": [10.5, 10.5, 30.0], "elements": "O O O O O O Si Si O Si Si O Si Si O O O Si O O O O O Si O Si O O O O O O Si O O Si Si Si O Si O O O O Si O O O Si O O Si Si Si O Si O O O Si O Si O O O Si O O O Si O O O Hf O Hf O O Hf O O O O O Hf Hf O O O O O O Hf O Hf O O O O Hf O O O O O O Hf Hf Hf Hf O O Hf O O O Hf Hf O O O Hf O O O Hf Hf Hf O Hf O O O Hf Hf O O Hf O O O O O Hf O Sr Sr O C C O Sr O C O C Sr O O O O O O O", "tags": "01001011010111000000111110000110010111011001010100001110001000111111111121122112221212221211211211112221111212112222212221212222212112111211211111111111111111111111", "positions_angstrom": [[6.141, 8.973, 7.619], [10.158, 3.815, 12.087], [9.391, 1.949, 9.379], [10.166, 5.298, 6.573], [0.846, 7.701, 10.194], [6.963, 2.756, 8.731], [8.332, 3.195, 9.456], [2.06, 9.479, 12.926], [1.742, 6.793, 5.801], [4.275, 8.666, 10.783], [8.683, 5.002, 7.179], [8.894, 0.398, 11.585], [8.578, 3.658, 12.37], [3.849, 8.189, 15.199], [5.403, 3.307, 6.773], [3.148, 7.397, 7.978], [1.824, 9.548, 8.302], [3.17, 6.574, 6.573], [3.683, 3.306, 8.751], [4.172, 9.455, 9.368], [5.554, 9.094, 11.665], [8.215, 2.348, 13.241], [9.212, 7.047, 11.674], [3.414, 3.49, 10.361], [4.373, 7.08, 10.491], [0.199, 6.823, 6.323], [8.494, 9.266, 6.895], [4.538, 7.1, 5.844], [6.724, 8.22, 5.324], [3.457, 2.169, 11.315], [2.024, 3.47, 13.061], [7.877, 6.436, 6.957], [0.592, 8.653, 8.889], [1.92, 4.153, 10.56], [10.077, 9.801, 9.372], [9.023, 0.407, 9.926], [0.324, 7.354, 11.688], [6.202, 8.971, 13.136], [7.638, 0.006, 9.133], [7.76, 6.478, 12.14], [5.155, 8.878, 14.408], [3.407, 5.007, 6.824], [8.854, 4.558, 8.752], [1.068, 5.997, 12.266], [5.357, 8.448, 6.262], [7.99, 5.072, 12.996], [4.016, 9.436, 6.604], [3.621, 8.873, 16.678], [8.147, 7.855, 6.113], [7.968, 3.675, 6.493], [6.979, 1.038, 6.786], [7.304, 10.127, 7.606], [2.946, 2.053, 12.898], [5.297, 5.781, 10.239], [6.971, 10.375, 13.332], [4.506, 4.257, 7.74], [0.11, 7.644, 7.725], [5.345, 5.358, 8.654], [7.106, 7.6, 13.14], [3.329, 9.028, 8.052], [9.567, 7.525, 5.345], [6.842, 2.643, 7.121], [7.854, 3.49, 10.954], [9.133, 0.287, 14.543], [3.004, 8.989, 11.714], [8.384, 0.703, 13.167], [4.556, 4.52, 10.961], [2.551, 8.874, 14.365], [6.755, 6.138, 10.902], [1.173, 4.377, 11.986], [0.65, 8.656, 12.646], [2.065, 0.618, 12.966], [10.393, 3.635, 24.675], [3.364, 9.145, 18.919], [0.09, 2.496, 20.556], [10.391, 10.325, 23.149], [5.142, 9.207, 22.862], [6.809, 5.366, 21.019], [5.132, 6.836, 20.546], [5.141, 6.485, 22.663], [5.142, 3.955, 22.853], [6.889, 3.636, 24.672], [1.746, 10.481, 19.029], [8.641, 9.21, 22.856], [4.97, 1.325, 20.507], [6.891, 5.074, 23.143], [10.394, 6.441, 24.614], [10.389, 1.192, 24.626], [3.276, 2.582, 20.753], [1.64, 9.205, 22.858], [10.362, 5.43, 21.003], [3.441, 5.358, 21.062], [1.64, 7.733, 24.246], [3.427, 0.01, 21.0], [3.499, 4.146, 19.419], [8.642, 3.96, 22.86], [0.626, 4.73, 16.134], [3.705, 6.612, 15.191], [8.403, 5.716, 18.934], [6.789, 9.376, 19.136], [5.149, 1.234, 22.665], [8.641, 6.487, 22.66], [3.388, 8.881, 24.677], [6.897, 0.321, 20.732], [10.465, 7.885, 20.608], [8.579, 8.446, 19.073], [6.842, 4.424, 19.205], [1.641, 2.486, 24.251], [8.655, 6.876, 20.537], [5.141, 7.734, 24.249], [1.86, 5.29, 19.011], [1.581, 7.971, 18.632], [10.394, 5.072, 23.143], [3.392, 6.438, 24.618], [1.646, 6.482, 22.66], [10.39, 8.882, 24.673], [3.391, 10.319, 23.148], [10.484, 9.324, 19.129], [6.891, 6.442, 24.617], [6.892, 8.883, 24.675], [8.642, 1.24, 22.665], [1.686, 1.321, 20.535], [1.643, 3.953, 22.856], [5.232, 8.164, 18.89], [3.393, 3.632, 24.673], [3.392, 5.071, 23.143], [8.64, 7.737, 24.245], [5.143, 2.488, 24.247], [3.394, 1.19, 24.618], [8.891, 1.418, 20.535], [1.637, 1.233, 22.668], [6.845, 7.958, 20.795], [3.324, 7.86, 20.522], [6.892, 10.325, 23.15], [8.857, 0.22, 16.613], [3.567, 3.496, 17.244], [5.04, 5.489, 18.994], [8.642, 2.487, 24.252], [4.891, 0.19, 18.823], [8.074, 3.0, 19.766], [6.896, 1.193, 24.625], [2.696, 1.498, 16.699], [5.358, 2.967, 19.431], [1.586, 6.628, 20.476], [6.516, 2.357, 15.806], [4.707, 4.311, 15.207], [4.912, 0.552, 16.014], [2.022, 2.629, 18.531], [7.854, 6.674, 16.053], [7.373, 2.906, 16.558], [7.134, 9.97, 17.114], [1.16, 7.576, 16.309], [8.527, 2.374, 16.794], [0.382, 3.76, 15.527], [9.01, 6.72, 15.972], [2.748, 2.477, 17.438], [10.24, 4.1, 18.878], [7.085, 4.052, 17.084], [0.123, 2.796, 14.962], [4.05, 2.149, 14.036], [6.701, 6.631, 16.099], [9.163, 0.527, 18.734], [10.436, 10.481, 20.993], [10.248, 9.389, 17.007]]}, "structure_after_r2SCAN": {"cell_angstrom": [10.5, 10.5, 30.0], "elements": "O O O O O O Si Si O Si Si O Si Si O O O Si O O O O O Si O Si O O O O O O Si O O Si Si Si O Si O O O O Si O O O Si O O Si Si Si O Si O O O Si O Si O O O Si O O O Si O O O Hf O Hf O O Hf O O O O O Hf Hf O O O O O O Hf O Hf O O O O Hf O O O O O O Hf Hf Hf Hf O O Hf O O O Hf Hf O O O Hf O O O Hf Hf Hf O Hf O O O Hf Hf O O Hf O O O O O Hf O Sr Sr O C C O Sr O C O C Sr O O O O O O O", "tags": "01001011010111000000111110000110010111011001010100001110001000111111111121122112221212221211211211112221111212112222212221212222212112111211211111111111111111111111", "positions_angstrom": [[6.141, 8.973, 7.619], [10.195, 3.91, 12.01], [9.391, 1.949, 9.379], [10.166, 5.298, 6.573], [0.91, 7.689, 10.155], [6.963, 2.756, 8.731], [8.335, 3.193, 9.452], [2.091, 9.497, 12.873], [1.742, 6.793, 5.801], [4.333, 8.672, 10.765], [8.683, 5.002, 7.179], [8.925, 0.404, 11.486], [8.63, 3.708, 12.33], [3.981, 8.233, 15.007], [5.403, 3.307, 6.773], [3.148, 7.397, 7.978], [1.824, 9.548, 8.302], [3.17, 6.574, 6.573], [3.683, 3.306, 8.751], [4.172, 9.455, 9.368], [5.682, 9.141, 11.504], [8.366, 2.373, 13.178], [9.29, 7.009, 11.57], [3.422, 3.516, 10.344], [4.408, 7.077, 10.504], [0.199, 6.823, 6.323], [8.494, 9.266, 6.895], [4.538, 7.1, 5.844], [6.724, 8.22, 5.324], [3.407, 2.154, 11.205], [2.043, 3.463, 12.994], [7.877, 6.436, 6.957], [0.592, 8.653, 8.889], [1.961, 4.243, 10.527], [10.077, 9.801, 9.372], [9.033, 0.413, 9.876], [0.386, 7.366, 11.654], [6.321, 9.042, 12.978], [7.638, 0.006, 9.133], [7.831, 6.5, 12.063], [5.225, 8.931, 14.166], [3.407, 5.007, 6.824], [8.854, 4.558, 8.752], [1.148, 6.044, 12.279], [5.357, 8.448, 6.262], [8.01, 5.108, 12.948], [4.016, 9.436, 6.604], [3.873, 8.972, 16.432], [8.147, 7.855, 6.113], [7.968, 3.675, 6.493], [6.979, 1.038, 6.786], [7.304, 10.127, 7.606], [2.978, 2.044, 12.804], [5.325, 5.779, 10.238], [7.041, 10.462, 13.238], [4.506, 4.257, 7.74], [0.11, 7.644, 7.725], [5.345, 5.358, 8.654], [7.228, 7.679, 13.009], [3.329, 9.028, 8.052], [9.567, 7.525, 5.345], [6.842, 2.643, 7.121], [7.865, 3.503, 10.94], [9.386, 0.199, 14.21], [3.082, 9.015, 11.694], [8.479, 0.734, 13.03], [4.591, 4.512, 10.962], [2.6, 8.835, 14.259], [6.798, 6.142, 10.85], [1.223, 4.432, 11.96], [0.68, 8.695, 12.559], [2.092, 0.63, 12.905], [10.699, 3.717, 24.116], [3.644, 9.27, 18.561], [0.366, 2.619, 20.066], [10.698, 10.407, 22.591], [5.448, 9.289, 22.304], [7.114, 5.435, 20.441], [5.416, 6.891, 20.008], [5.447, 6.567, 22.104], [5.448, 4.037, 22.294], [7.196, 3.718, 24.114], [2.019, 10.583, 18.536], [8.948, 9.292, 22.298], [5.282, 1.457, 19.967], [7.198, 5.156, 22.584], [10.7, 6.523, 24.056], [10.696, 1.274, 24.068], [3.572, 2.677, 20.16], [1.947, 9.287, 22.299], [10.678, 5.501, 20.429], [3.725, 5.415, 20.483], [1.947, 7.815, 23.688], [3.738, 0.109, 20.439], [3.791, 4.24, 18.832], [8.949, 4.042, 22.302], [0.808, 4.381, 15.592], [3.872, 6.65, 14.998], [8.717, 5.839, 18.366], [7.042, 9.446, 18.687], [5.456, 1.316, 22.107], [8.948, 6.57, 22.102], [3.695, 8.963, 24.118], [7.209, 0.436, 20.205], [10.753, 7.967, 20.142], [8.865, 8.591, 18.639], [7.147, 4.532, 18.614], [1.948, 2.568, 23.693], [8.943, 6.972, 20.009], [5.447, 7.816, 23.691], [2.166, 5.427, 18.367], [1.896, 8.066, 18.255], [10.7, 5.154, 22.585], [3.698, 6.521, 24.06], [1.952, 6.564, 22.102], [10.696, 8.965, 24.115], [3.698, 10.402, 22.59], [10.798, 9.396, 18.661], [7.197, 6.524, 24.059], [7.198, 8.966, 24.117], [8.949, 1.322, 22.107], [1.954, 1.444, 20.0], [1.95, 4.035, 22.298], [5.491, 8.249, 18.435], [3.699, 3.715, 24.115], [3.699, 5.153, 22.585], [8.947, 7.82, 23.686], [5.449, 2.57, 23.689], [3.7, 1.273, 24.059], [9.188, 1.538, 20.005], [1.944, 1.315, 22.11], [7.124, 8.027, 20.302], [3.625, 7.929, 20.108], [7.198, 10.408, 22.592], [9.187, 0.213, 16.245], [3.839, 3.42, 16.728], [5.325, 5.573, 18.404], [8.948, 2.569, 23.693], [5.218, 0.291, 18.324], [8.366, 3.087, 19.157], [7.202, 1.275, 24.067], [2.904, 1.407, 16.307], [5.67, 3.078, 18.874], [1.879, 6.704, 19.946], [6.679, 2.447, 15.343], [4.984, 4.359, 14.822], [5.191, 0.604, 15.727], [2.201, 2.718, 17.998], [8.314, 6.783, 15.836], [7.604, 2.993, 16.019], [7.433, 10.044, 16.702], [1.43, 7.272, 16.099], [8.73, 2.43, 16.246], [0.71, 3.264, 15.253], [9.424, 6.554, 15.549], [2.968, 2.447, 16.957], [10.524, 4.176, 18.353], [7.374, 4.198, 16.476], [0.606, 2.155, 14.966], [4.177, 2.176, 13.818], [7.202, 7.022, 16.035], [9.598, 0.688, 18.206], [10.722, 10.595, 20.468], [10.502, 9.282, 16.577]]}, "run_times": ["melt and quench of 2 cells with the learned potential PET-MAD, 64 runs (164 atoms): 3,120 to 6,365 s each on 4 vCPUs (AMD EPYC, Intel Xeon).", "r²SCAN relaxation, 126 runs (164 atoms): 110 to 1,113 s each on 16 vCPUs (AMD EPYC, Intel Xeon).", "HSE06 single point, 4 runs (164 atoms): 417 to 576 s each on 16 vCPUs (AMD EPYC)."]}